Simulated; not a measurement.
{"material": "amorphous Si₅₈H₄₂ at 1.839 g/cm³", "family": "covalent amorphous films", "design": {"base": "Si", "second": "H", "second_percent": 42, "third": null, "third_percent": 0, "fourth": null, "fourth_percent": 0, "packing": 88}, "nominal_atomic_percent": {"H": 42.0, "Si": 58.0}, "method": "One cell of this glass, which learned potentials quenched from the melt and DFT then relaxed. One cell's values scatter about the glass's. Springs hindered gas molecules from forming while it was hot, and where there is Si they also hinder any O from bonding to C or H. The density is an input. So fast a quench leaves far more dangling bonds than a real film has, and the composition may really crystallise or unmix. VASP then calculated the cells in r²SCAN+rVV10 at one k-point, without spin. A cell counts as relaxed if no force is over 0.15 eV/Å. A learned potential proposes how the ions follow a strain or a field, and directions in which it slides are pinned. That can leave one cell's modulus a fifth too high. The moduli are Voigt's averages, an upper bound. Neighbours are counted within 0.4 Å of the sum of their covalent radii but not across four-membered rings, and their means are over the atoms other than hydrogen. The mean bond length averages each kind of bond's median, and leaves out bonds to hydrogen. The formation energy is from the elements' crystals and molecules, whose runs had their own cutoff and k-meshes, with no correction. The electrons' responses are plain r²SCAN's. The spectrum is of independent electrons on a finer mesh, with the empty bands raised by HSE06's shift. The index is at 633 nm, from ε∞ in a finite field, with that spectrum's dispersion. A defect's absorption can pull a cell's index below √ε∞.", "check_against_measurements": {"summary": "Against measurements on deposited films, at their measured densities, this method's mean error, and its root-mean-square error in a change, were: Young's modulus 15% high and 31% (9 cases, and 4 with no value); index 31% high and 76% (10 cases, and 7 with no value); dielectric constant κ 4% low and 23% (13 cases, and 1 with no value). Over amorphous materials of all sorts, they were 1% high and 2% for 50 bond lengths, and 1% high and 13% for 53 coordination numbers. The index did no better than predicting no change. No formation energy or thermal conductivity was compared.", "properties": {"Young's modulus": {"bar": "missed, with an error in a change of 31%, against a bar of 22% and 143% for predicting no change", "least_change_taken_as_resolved": "37%"}, "dielectric constant κ": {"bar": "missed, with an error in a change of 23%, against a bar of 15% and 40% for predicting no change", "least_change_taken_as_resolved": "27%"}, "mean bond length": {"bar": "missed, with an error in a change of 2.7% among films, against a bar of 2% and 22% for predicting no change", "least_change_taken_as_resolved": "4%"}, "mean coordination number": {"bar": "missed, with an error in a change of 13% (15% among films), against a bar of 10% and 69% for predicting no change", "least_change_taken_as_resolved": "17%"}}, "failed": {"refractive index": "an error in a change of 76%, against a bar of 3.5% and 18% for predicting no change"}}, "atoms_in_the_cell": {"H": 60, "Si": 83}, "density_g_per_cm3": 1.839, "youngs_modulus_gpa": 58.837, "mean_coordination": 4.0, "mean_bond_length_angstrom": 2.341, "formation_energy_ev_per_atom": 0.156, "pressure_gpa": 0.999, "static_dielectric_constant": 8.543, "refractive_index": 2.99, "bulk_modulus_gpa": 40.421, "shear_modulus_gpa": 23.397, "electronic_dielectric_constant": 7.431, "hse06_gap_between_levels_at_gamma_ev": 2.308, "failures": [], "structure_from_the_learned_potential": {"cubic_cell_side_angstrom": 12.926, "positions_angstrom": {"H": [[7.238, 0.866, 9.791], [10.124, 6.443, 10.803], [11.982, 1.517, 0.766], [3.001, 11.857, 12.213], [10.859, 12.598, 6.342], [8.781, 12.222, 5.379], [7.087, 7.8, 2.43], [4.25, 12.832, 0.549], [6.108, 4.489, 3.643], [3.648, 0.264, 8.356], [5.62, 1.033, 3.296], [3.868, 6.291, 4.426], [0.841, 12.26, 3.408], [12.348, 9.25, 8.539], [0.392, 7.104, 12.061], [3.167, 11.08, 3.231], [7.17, 11.939, 1.877], [0.091, 10.968, 11.794], [0.621, 9.615, 2.837], [0.821, 3.737, 2.207], [0.19, 0.735, 5.729], [11.75, 10.929, 1.165], [6.974, 12.798, 4.033], [9.077, 10.5, 9.468], [3.964, 4.6, 2.762], [7.089, 2.872, 5.858], [5.493, 11.254, 3.812], [7.768, 9.371, 0.761], [4.393, 9.125, 3.9], [4.411, 6.568, 2.089], [3.268, 2.077, 9.308], [8.58, 12.656, 8.568], [7.106, 10.237, 5.727], [1.763, 0.45, 6.969], [9.031, 1.791, 9.571], [7.282, 2.415, 8.013], [2.341, 6.974, 2.94], [11.997, 6.685, 10.128], [0.815, 11.439, 5.295], [10.661, 7.779, 8.726], [8.261, 10.571, 2.9], [9.862, 12.134, 10.656], [5.466, 1.348, 5.171], [11.225, 5.128, 5.852], [0.542, 5.024, 0.137], [8.448, 4.434, 7.222], [6.17, 12.213, 10.039], [10.439, 11.887, 2.597], [10.888, 0.943, 8.156], [10.922, 10.022, 10.988], [11.818, 10.959, 4.189], [5.324, 9.798, 1.291], [0.635, 3.179, 9.671], [12.77, 11.538, 9.143], [6.355, 8.141, 5.084], [0.772, 9.329, 10.211], [9.302, 2.324, 6.59], [1.933, 10.174, 0.607], [6.205, 0.294, 7.674], [2.096, 8.38, 4.415]], "Si": [[10.936, 3.879, 9.097], [9.0, 2.885, 12.448], [9.755, 7.074, 7.786], [3.546, 8.305, 8.922], [2.584, 9.112, 12.712], [1.297, 10.524, 6.365], [1.61, 5.587, 8.657], [3.57, 10.994, 6.35], [12.827, 12.441, 11.768], [5.106, 2.489, 11.847], [7.08, 10.045, 7.203], [2.216, 9.579, 10.446], [11.022, 3.834, 2.668], [10.647, 11.212, 6.824], [1.307, 2.432, 12.115], [0.207, 4.726, 3.159], [11.035, 9.624, 1.265], [6.969, 3.854, 2.597], [5.016, 6.648, 0.732], [10.536, 4.38, 0.444], [4.665, 2.459, 9.63], [10.623, 0.166, 11.503], [6.928, 5.305, 0.762], [3.602, 6.071, 9.846], [5.079, 4.566, 8.83], [5.136, 11.153, 10.023], [8.991, 4.99, 8.497], [10.823, 10.043, 4.82], [9.266, 0.743, 0.447], [12.564, 10.613, 7.998], [4.892, 10.052, 8.011], [6.979, 3.898, 11.884], [8.331, 0.312, 4.398], [10.086, 2.234, 10.518], [1.089, 6.682, 2.196], [6.456, 1.376, 8.657], [10.076, 9.415, 12.044], [12.298, 1.973, 5.538], [9.419, 9.645, 2.98], [8.503, 6.133, 4.584], [12.573, 5.328, 9.968], [11.963, 8.039, 4.806], [4.211, 3.968, 6.706], [3.658, 3.256, 2.207], [4.868, 8.894, 0.196], [9.901, 0.337, 2.668], [1.209, 8.362, 5.604], [3.413, 5.739, 12.182], [11.634, 1.683, 3.358], [10.542, 6.45, 5.705], [9.037, 6.295, 0.666], [4.154, 1.888, 5.582], [0.417, 0.892, 0.669], [8.53, 7.505, 2.678], [6.568, 6.901, 5.885], [1.617, 7.016, 12.901], [12.625, 8.465, 2.596], [2.476, 2.21, 3.905], [4.222, 10.574, 4.144], [3.243, 3.501, 12.827], [7.393, 12.305, 0.449], [5.63, 1.994, 2.175], [6.126, 9.354, 11.22], [5.495, 0.68, 0.268], [0.881, 2.114, 8.641], [7.206, 7.525, 10.133], [11.653, 2.146, 7.737], [7.609, 7.89, 7.795], [3.242, 0.265, 6.937], [9.178, 7.359, 11.491], [2.977, 11.804, 10.725], [8.962, 3.995, 3.804], [4.275, 6.12, 5.85], [1.955, 3.766, 7.283], [7.904, 10.218, 12.457], [1.456, 0.706, 10.446], [12.638, 4.266, 12.091], [7.078, 5.169, 9.88], [2.473, 7.197, 7.163], [1.011, 3.6, 5.118], [8.779, 11.236, 8.213], [0.852, 0.744, 2.94], [8.42, 2.408, 5.402]]}}, "structure_relaxed_by_dft": {"cubic_cell_side_angstrom": 12.926, "positions_angstrom": {"H": [[7.27, 0.895, 9.817], [10.083, 6.378, 10.784], [11.917, 1.506, 0.778], [2.981, 11.865, 12.228], [10.844, 12.621, 6.351], [8.806, 12.215, 5.352], [7.084, 7.779, 2.426], [4.247, 12.83, 0.579], [6.115, 4.498, 3.674], [3.684, 0.231, 8.376], [5.595, 1.062, 3.317], [3.874, 6.311, 4.407], [0.844, 12.259, 3.404], [12.358, 9.269, 8.539], [0.4, 7.115, 12.049], [3.136, 11.061, 3.228], [7.179, 11.912, 1.883], [0.082, 10.954, 11.81], [0.604, 9.587, 2.847], [0.831, 3.702, 2.19], [0.198, 0.724, 5.716], [11.747, 10.928, 1.17], [6.964, 12.78, 4.002], [9.061, 10.463, 9.471], [3.959, 4.622, 2.753], [7.07, 2.881, 5.837], [5.478, 11.268, 3.804], [7.755, 9.338, 0.748], [4.402, 9.108, 3.895], [4.416, 6.587, 2.084], [3.269, 2.051, 9.304], [8.579, 12.663, 8.588], [7.113, 10.262, 5.719], [1.76, 0.436, 7.005], [9.056, 1.785, 9.538], [7.294, 2.443, 8.014], [2.351, 6.97, 2.933], [11.997, 6.695, 10.141], [0.824, 11.455, 5.285], [10.666, 7.783, 8.75], [8.258, 10.581, 2.886], [9.871, 12.134, 10.636], [5.471, 1.338, 5.203], [11.237, 5.118, 5.863], [0.546, 5.031, 0.158], [8.471, 4.433, 7.202], [6.188, 12.255, 10.072], [10.425, 11.872, 2.572], [10.899, 0.915, 8.203], [10.942, 10.004, 10.991], [11.816, 10.973, 4.192], [5.33, 9.848, 1.276], [0.659, 3.206, 9.696], [12.792, 11.58, 9.144], [6.363, 8.153, 5.087], [0.786, 9.327, 10.207], [9.292, 2.31, 6.588], [1.929, 10.186, 0.613], [6.222, 0.304, 7.681], [2.094, 8.396, 4.388]], "Si": [[10.944, 3.874, 9.088], [8.989, 2.881, 12.438], [9.767, 7.083, 7.796], [3.571, 8.315, 8.92], [2.583, 9.119, 12.725], [1.287, 10.529, 6.357], [1.611, 5.599, 8.644], [3.563, 10.98, 6.349], [12.834, 12.43, 11.772], [5.093, 2.478, 11.853], [7.082, 10.066, 7.196], [2.229, 9.587, 10.445], [11.021, 3.826, 2.67], [10.643, 11.227, 6.831], [1.3, 2.416, 12.123], [0.219, 4.703, 3.142], [11.027, 9.62, 1.272], [6.956, 3.862, 2.602], [5.03, 6.672, 0.727], [10.547, 4.371, 0.439], [4.663, 2.441, 9.631], [10.635, 0.168, 11.484], [6.927, 5.307, 0.754], [3.607, 6.075, 9.839], [5.06, 4.553, 8.822], [5.147, 11.199, 10.034], [8.994, 4.988, 8.489], [10.817, 10.058, 4.83], [9.262, 0.735, 0.427], [12.571, 10.64, 8.005], [4.903, 10.081, 8.026], [6.967, 3.891, 11.877], [8.32, 0.306, 4.38], [10.083, 2.238, 10.513], [1.097, 6.666, 2.192], [6.481, 1.389, 8.669], [10.091, 9.387, 12.041], [12.285, 1.959, 5.556], [9.411, 9.648, 2.987], [8.511, 6.134, 4.598], [12.578, 5.337, 9.962], [11.953, 8.049, 4.806], [4.194, 3.972, 6.695], [3.657, 3.27, 2.207], [4.876, 8.924, 0.191], [9.896, 0.328, 2.65], [1.208, 8.371, 5.582], [3.426, 5.746, 12.176], [11.62, 1.672, 3.381], [10.555, 6.446, 5.717], [9.05, 6.286, 0.672], [4.149, 1.876, 5.598], [0.365, 0.893, 0.674], [8.535, 7.498, 2.681], [6.574, 6.904, 5.889], [1.621, 7.018, 12.898], [12.606, 8.435, 2.587], [2.469, 2.214, 3.915], [4.21, 10.563, 4.13], [3.237, 3.507, 12.826], [7.394, 12.283, 0.452], [5.628, 1.999, 2.178], [6.125, 9.368, 11.203], [5.495, 0.667, 0.278], [0.884, 2.136, 8.657], [7.196, 7.52, 10.123], [11.656, 2.117, 7.758], [7.622, 7.909, 7.79], [3.24, 0.249, 6.963], [9.175, 7.333, 11.479], [2.979, 11.811, 10.736], [8.957, 3.993, 3.799], [4.274, 6.127, 5.835], [1.939, 3.769, 7.271], [7.919, 10.202, 12.453], [1.465, 0.705, 10.442], [12.663, 4.269, 12.089], [7.066, 5.158, 9.863], [2.479, 7.219, 7.155], [0.98, 3.6, 5.113], [8.78, 11.239, 8.228], [0.841, 0.747, 2.941], [8.407, 2.403, 5.395]]}}, "run_times": ["melt and quenches on learned NEPs in LAMMPS, and an anneal on PET-MAD-S 1.6, 6 runs (142 to 143 atoms): 5,022 to 6,532 s each on 4 vCPUs (AMD EPYC).", "r²SCAN+rVV10 relaxation in VASP, 6 runs (142 to 143 atoms): 341 to 972 s each on 16 vCPUs (AMD EPYC).", "r²SCAN response to a field in VASP, 4 runs (143 atoms): 613 to 940 s each on 16 vCPUs (AMD EPYC).", "r²SCAN+rVV10 force constants in VASP, 4 runs (143 atoms): 424 to 591 s each on 16 vCPUs (AMD EPYC, Intel Xeon).", "r²SCAN+rVV10 elastic constants in VASP, 6 runs (142 to 143 atoms): 470 to 1,108 s each on 16 vCPUs (AMD EPYC, Intel Xeon).", "HSE06 levels in VASP, 4 runs (143 atoms): 88 to 121 s each on 16 vCPUs (AMD EPYC).", "r²SCAN optical spectrum in VASP, 4 runs (143 atoms): 286 to 498 s each on 16 vCPUs (AMD EPYC, Intel Xeon)."]}